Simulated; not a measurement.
{"title": "C₂H₄(g) → C₂H₄*, at two neighbouring atoms of a step's edge (bare C and bare C) on otherwise H-covered 4H-SiC(0001) with bilayer steps", "sort": "addition to dangling bonds", "process": "epitaxy on 4H-SiC from the vapour, or its doping, pretreatment or contamination", "equation": "C₂H₄(g) → C₂H₄*", "surface": "H-covered 4H-SiC(0001) with bilayer steps: the face that ends in Si, with a strip of the top bilayer, four zigzag chains wide, that runs along ⟨11-20⟩ and repeats every eight. The slab is two atomic layers thinner between the strips. The site is at the edge that ends in atoms with one dangling bond each. At the other edge, a top atom of Si is bonded to the lower terrace, and one of C bears two H. The terraces are far narrower than an off-axis wafer's, and only one of the polytype's two sorts of bilayer is on top. Each dangling bond bears H, except at the reacting site. The site is two neighbouring atoms of a step's edge (C and C), which are bare. What it costs to uncover a site isn't counted. In the equation, * marks a group on the surface.", "molecules": ["ethylene"], "series": [{"series": "addition to dangling bonds, as the face changes (reaction: C₂H₄(g) → C₂H₄*; crystal: 4H-SiC; cover of the other sites: H)", "what_changes": "the face", "here": "(0001) with bilayer steps, at two neighbouring atoms of a step's edge (bare C and bare C)"}, {"series": "addition to dangling bonds, as the reaction changes (crystal: 4H-SiC; face: (0001) with bilayer steps; cover of the other sites: H; at two neighbouring atoms of a step's edge (bare C and bare C))", "what_changes": "the reaction", "here": "C₂H₄(g) → C₂H₄*"}, {"series": "addition to dangling bonds, as the site changes (reaction: C₂H₄(g) → C₂H₄*; crystal: 4H-SiC; face: (0001) with bilayer steps; cover of the other sites: H)", "what_changes": "the site", "here": "at two neighbouring atoms of a step's edge (bare C and bare C)"}], "method": {"slab": "The slab has 6 atomic layers, and was built at the bulk's r²SCAN+rVV10 lattice constants. Its lowest two layers are held, as is the underside's ending of H. The top's reconstruction and cover were chosen, and weren't tested against others. For this record DFT relaxed all but the 96 held atoms of the slab's 222 (Si₈₀C₈₀H₆₂), in a periodic cell of 12.30 by 21.30 Å at 90° (2.62 nm²) that is 22.5 Å high.", "dft": "Plane-wave PAW DFT in our DFT code, with a cutoff of 510 eV (around which the plane waves fade out), the single k-point (0.25, 0.25), Gaussian smearing of 0.02 eV and a dipole correction. Each gas is one molecule in a box, at the same cutoff. Structures were converged on r²SCAN+rVV10's own forces, to 0.03 eV/Å unless a doubt says otherwise, by our optimiser, in which a learned potential only chooses the next point. Each energy is then a single point with a search for lower electronic states, magnetic ones included. The values in HSE06-D3(BJ), rev-vdW-DF2, RPBE and ωB97M-V are such single points on r²SCAN+rVV10's structures, and not those methods' own minima or saddles. RPBE has no dispersion term, so can put a state that dispersion binds, as it does a large adsorbed molecule, far too high.", "search": "Paths were searched with the potential PET-MAD (PET-MAD-S 1.6, learned from r²SCAN without spin), with D3(BJ) added. From 1 choice of reacting atoms it relaxed 95 poses with the bonds half made, tried to climb from 2 of them to saddles, and drove the bonds from 10 other starts, and found 10 paths, repeats included. One of the lowest paths was then tried in DFT. Each saddle has a negative curvature in DFT, and was followed down on both sides. A lower path, or another reaction altogether, may exist. Any barrier between the gas and the path's start wasn't searched for in DFT.", "zero_point_terms": "They are harmonic, from the vibrations of 16 atoms at and around the reacting bonds, with all the others held. Each is for r²SCAN+rVV10's own states, and needn't suit a method whose value is between others.", "warnings": "The optimiser's points go through the program's interface for dynamics, which can warn of a trajectory's energy whenever the search jumps to an unrelated structure. A real change of electronic state at a given structure shows against its single point, and is then listed as a doubt."}, "known_errors": ["This sort of step missed our check against measurements. Against the measured activation energy of acetylene's sticking on Si(001), with zero-point terms added and the lowest of our mechanisms, r²SCAN+rVV10 was 0.50 eV too low (311% of its size). On the same structures the error was 0.48 eV (302%) in HSE06-D3(BJ), 0.41 eV (255%) in rev-vdW-DF2, 0.01 eV (6%) in RPBE. An apparent activation energy of sticking is only a rough measure of the saddle's energy from the gas.", "In 94 random steps of this kind, a second search with two to four times the tries found a path more than 0.1 eV lower, or one with no barrier, in 6, where barriers averaged 1.0 eV. Six slower ones hadn't ended, and neither search can find a mechanism that wasn't among its routes.", "On our structures, mostly of non-metals, VASP's single points repeated 133 of r²SCAN+rVV10's barriers to 0.008 eV on average (1% of their mean size), and 159 reaction energies to 0.012 eV (1%). A finer k-mesh moved such values by under 0.01 eV on average (under 1%), and by 0.17 eV at most.", "Energies are electronic ones, extrapolated to no smearing, with no zero-point, thermal or entropy terms and no spin–orbit coupling. They hold for this slab and coverage, and the slab's size wasn't varied for this case."], "doubts": ["Some of these results are doubtful; see the notes after them."], "reacting_bonds": {"site_and_mechanism": "one C atom bonds to each site", "bonds_to_form": ["C223–C30", "C224–C31"]}, "outcome": "One saddle was found on the path.", "values": [{"quantity": "barrier", "definition": "The energy of the saddle less that of the path's start.", "eV": {"r²SCAN+rVV10": 0.3, "HSE06-D3(BJ)": 0.31, "rev-vdW-DF2": 0.29, "RPBE": 0.56, "ωB97M-V": 0.45}, "agreement": "The slab's 4 methods with dispersion span 0.16 eV, or 53% of r²SCAN+rVV10's value.", "zero_point_term_to_add_eV": {"r²SCAN+rVV10": 0.0}}, {"quantity": "saddle's energy from the gas", "definition": "The energy of the saddle less that of the reactants apart. It's negative where the saddle lies below the gas's level.", "eV": {"r²SCAN+rVV10": 0.06, "HSE06-D3(BJ)": 0.0, "rev-vdW-DF2": 0.05, "RPBE": 0.71, "ωB97M-V": 0.16}, "agreement": "The slab's 4 methods with dispersion span 0.16 eV. RPBE, without dispersion, has the same sign as r²SCAN+rVV10.", "zero_point_term_to_add_eV": {"r²SCAN+rVV10": 0.04}}, {"quantity": "reverse barrier", "definition": "The energy of the saddle less that of the path's end.", "eV": {"r²SCAN+rVV10": 3.11, "HSE06-D3(BJ)": 3.48, "rev-vdW-DF2": 3.3, "RPBE": 3.0, "ωB97M-V": 3.71}, "agreement": "The slab's 4 methods with dispersion span 0.60 eV, or 19% of r²SCAN+rVV10's value.", "zero_point_term_to_add_eV": {"r²SCAN+rVV10": -0.17}}, {"quantity": "largest rise", "definition": "Each method's own largest rise from one state to a later one, between the reactants and the products, among the states that it calculated. In r²SCAN+rVV10 it's from the path's start to the saddle.", "eV": {"r²SCAN+rVV10": 0.3, "HSE06-D3(BJ)": 0.31, "rev-vdW-DF2": 0.29, "RPBE": 0.71, "ωB97M-V": 0.45}, "agreement": "The slab's 4 methods with dispersion span 0.16 eV, or 53% of r²SCAN+rVV10's value.", "zero_point_term_to_add_eV": {"r²SCAN+rVV10": 0.0}}, {"quantity": "adsorption energy", "definition": "The energy of the path's start less that of the reactants apart. It's negative where the gas binds, before it reacts. Only places near the reacting sites were searched.", "eV": {"r²SCAN+rVV10": -0.24, "HSE06-D3(BJ)": -0.31, "rev-vdW-DF2": -0.23, "RPBE": 0.14, "ωB97M-V": -0.3}, "agreement": "The slab's 4 methods with dispersion agree on the sign, and span 0.08 eV, or 33% of r²SCAN+rVV10's value. RPBE, without dispersion, has the opposite sign to r²SCAN+rVV10.", "zero_point_term_to_add_eV": {"r²SCAN+rVV10": 0.03}}, {"quantity": "reaction energy", "definition": "The energy of the path's end less that of the reactants apart. It's negative where the step releases energy. The product is the minimum in which this path ends, and may not be the lowest.", "eV": {"r²SCAN+rVV10": -3.06, "HSE06-D3(BJ)": -3.48, "rev-vdW-DF2": -3.24, "RPBE": -2.29, "ωB97M-V": -3.55}, "agreement": "The slab's 4 methods with dispersion agree on the sign, and span 0.49 eV, or 16% of r²SCAN+rVV10's value. RPBE, without dispersion, has the same sign as r²SCAN+rVV10.", "zero_point_term_to_add_eV": {"r²SCAN+rVV10": 0.21}}], "rate_constants": {"about": "log₁₀ of rates in s⁻¹ over one saddle at one site, by harmonic transition-state theory. Each takes its method's energies, and r²SCAN+rVV10's quantum vibrations of the atoms that the zero-point terms cover, with those under 50 cm⁻¹ raised to that. The spread is that of the methods with dispersion. It isn't the whole error, since tunnelling, other paths, anharmonic motion and the other atoms' entropy are left out. None is given where a barrier is too low for the theory, or from a molecule that the method binds by under 3kT. They haven't been checked against measurements, and aren't rates of growth or etching.", "tables": [{"of": "From the gas over the saddle. It's for a free site and an ideal gas at 1 Torr, and holds while adsorbed molecules mostly desorb again. None is given where they would mostly fill the site.", "rates": [{"celsius": 1100, "log10_per_second": {"r²SCAN+rVV10": 2.0, "HSE06-D3(BJ)": 2.2, "rev-vdW-DF2": 2.0, "RPBE": -0.4, "ωB97M-V": 1.6}, "spread_in_decades": 0.6}, {"celsius": 1350, "log10_per_second": {"r²SCAN+rVV10": 2.2, "HSE06-D3(BJ)": 2.4, "rev-vdW-DF2": 2.2, "RPBE": 0.2, "ωB97M-V": 1.9}, "spread_in_decades": 0.5}, {"celsius": 1600, "log10_per_second": {"r²SCAN+rVV10": 2.3, "HSE06-D3(BJ)": 2.5, "rev-vdW-DF2": 2.3, "RPBE": 0.6, "ωB97M-V": 2.1}, "spread_in_decades": 0.4}]}, {"of": "Backwards from the path's end over the saddle.", "rates": [{"celsius": 1100, "log10_per_second": {"r²SCAN+rVV10": 4.4, "HSE06-D3(BJ)": 3.1, "rev-vdW-DF2": 3.7, "RPBE": 4.8, "ωB97M-V": 2.2}, "spread_in_decades": 2.2}, {"celsius": 1350, "log10_per_second": {"r²SCAN+rVV10": 6.2, "HSE06-D3(BJ)": 5.0, "rev-vdW-DF2": 5.6, "RPBE": 6.5, "ωB97M-V": 4.3}, "spread_in_decades": 1.9}, {"celsius": 1600, "log10_per_second": {"r²SCAN+rVV10": 7.5, "HSE06-D3(BJ)": 6.5, "rev-vdW-DF2": 7.0, "RPBE": 7.8, "ωB97M-V": 5.9}, "spread_in_decades": 1.6}]}]}, "states": {"about": "All of these are r²SCAN+rVV10's, unless a key names another method. An atom's number is its place in the cell, and a bonded neighbour is any atom within about 1.3 times the sum of the covalent radii, which at a saddle can be a mere contact. Energies count from the surface before the step, with any arriving gas far away. An imaginary wavenumber is from DFT's curvature along a direction that the optimiser's model gave, so its size is a lower limit. Stiff vibrations are the harmonic ones above 1300 cm⁻¹, of the atoms around the reacting bonds alone. Bader's charges are left out where their basins were doubtful, and on a slab with covalent bonds between like atoms, where their signs can mislead. Löwdin's are on another scale, and are too positive by the electrons that their orbitals miss, as their mean shows. Atoms' moments are Hirshfeld's. A slab's gap and edges are those of the whole thin slab at its k-points, surface states and underside included, so they aren't the material's own. Those points omit Γ, so they can overstate even the slab's gap, and serve only to compare states. Where a molecule has no bound empty level, its LUMO is a state of its box. The dipole is the whole cell's, and is positive where its positive end is on top.", "in_order": [{"state": "the surface before the step", "is": "a minimum", "stiff_vibrations_per_cm": [2179, 2180, 2191], "bonded_neighbours_Å": {"C30": "Si15 1.84, Si14 1.85, Si46 1.85", "C31": "Si15 1.84, Si16 1.85, Si47 1.85"}, "loewdin_charges_e": {"C30": -0.78, "C31": -0.78, "mean of all atoms": 0.04}, "moments_muB": {"cell": 2.0, "C31": 0.61, "C30": 0.61, "Si15": 0.11}, "gap_eV": {"r²SCAN+rVV10": 1.62, "HSE06-D3(BJ)": 2.3}, "band_edges_from_the_vacuum_eV": {"r²SCAN+rVV10": {"highest_filled": -5.94, "lowest_empty": -4.33}, "HSE06-D3(BJ)": {"highest_filled": -6.32, "lowest_empty": -4.02}}, "dipole_e_Å": -2.42}, {"state": "the arriving gas", "is": "a molecule of C₂H₄", "stiff_vibrations_per_cm": [1384, 1472, 1683, 3119, 3139, 3196, 3226], "bonded_neighbours_Å": {"C223": "H225 1.08, H226 1.08, C224 1.32", "C224": "H228 1.08, H227 1.08, C223 1.32"}, "loewdin_charges_e": {"C223": -0.29, "C224": -0.29, "mean of all atoms": 0.04}, "homo_lumo_gap_eV": {"r²SCAN+rVV10": 6.24, "HSE06-D3(BJ)": 7.1}}, {"state": "the path's start", "is": "a minimum", "energy_eV": -0.24, "lengths_Å": {"C223–C30": 3.47, "C224–C31": 3.45}, "bonded_neighbours_Å": {"C30": "Si15 1.84, Si14 1.84, Si46 1.85", "C31": "Si15 1.84, Si16 1.84, Si47 1.85", "C223": "H226 1.08, H225 1.08, C224 1.33", "C224": "H228 1.08, H227 1.08, C223 1.33"}, "loewdin_charges_e": {"C30": -0.77, "C31": -0.77, "C223": -0.28, "C224": -0.28, "mean of all atoms": 0.04}, "moments_muB": {"cell": 2.0, "C31": 0.6, "C30": 0.6}, "gap_eV": {"r²SCAN+rVV10": 1.67, "HSE06-D3(BJ)": 2.37}, "dipole_e_Å": -2.38}, {"state": "the saddle", "is": "a saddle", "energy_eV": 0.06, "lengths_Å": {"C223–C30": 3.51, "C224–C31": 2.23}, "imaginary_wavenumber_per_cm": 339, "bonded_neighbours_Å": {"C30": "Si14 1.84, Si46 1.85, Si15 1.85", "C31": "Si15 1.85, Si16 1.85, Si47 1.88", "C223": "H226 1.08, H225 1.08, C224 1.37", "C224": "H227 1.08, H228 1.08, C223 1.37"}, "loewdin_charges_e": {"C30": -0.78, "C31": -0.79, "C223": -0.27, "C224": -0.24, "mean of all atoms": 0.04}, "moments_muB": {"cell": 0.0, "C30": -0.6, "C31": 0.39, "C223": 0.39}, "gap_eV": {"r²SCAN+rVV10": 1.51, "HSE06-D3(BJ)": 2.13}, "dipole_e_Å": -2.29}, {"state": "the path's end", "is": "a minimum", "energy_eV": -3.06, "lengths_Å": {"C223–C30": 1.58, "C224–C31": 1.58}, "bonded_neighbours_Å": {"C30": "C223 1.58, Si15 1.87, Si14 1.90, Si46 1.90", "C31": "C224 1.58, Si15 1.87, Si16 1.90, Si47 1.90", "C223": "H225 1.09, H226 1.09, C30 1.58, C224 1.61", "C224": "H227 1.09, H228 1.09, C31 1.58, C223 1.61"}, "loewdin_charges_e": {"C30": -0.74, "C31": -0.74, "C223": -0.28, "C224": -0.28, "mean of all atoms": 0.04}, "gap_eV": {"r²SCAN+rVV10": 3.37, "HSE06-D3(BJ)": 3.99}, "dipole_e_Å": -2.32}]}, "structures": {"about": "Positions in Å of the reacting groups and the atoms that hold them, with the vacuum along +z. The slab is periodic in its plane, so two bonded atoms may be printed a cell apart. The minima and saddles are r²SCAN+rVV10's.", "the path's start": "Si14 3.06 8.78 12.76; Si15 6.15 8.79 12.78; Si16 9.24 8.78 12.76; C30 4.61 9.51 12.07; C31 7.69 9.51 12.07; Si46 4.61 9.75 10.23; Si47 7.69 9.75 10.23; C223 5.49 11.83 14.49; C224 6.82 11.81 14.48; H225 4.93 12.48 13.83; H226 4.92 11.18 15.15; H227 7.39 12.46 13.82; H228 7.38 11.16 15.14", "the saddle": "Si14 3.06 8.77 12.76; Si15 6.16 8.75 12.77; Si16 9.23 8.76 12.76; C30 4.61 9.49 12.06; C31 7.68 9.58 12.14; Si46 4.61 9.75 10.24; Si47 7.68 9.77 10.28; C223 6.54 11.38 14.30; C224 7.69 11.32 13.54; H225 5.65 11.85 13.90; H226 6.48 10.92 15.27; H227 7.80 11.99 12.71; H228 8.61 11.02 14.03", "the path's end": "Si14 3.13 8.80 12.77; Si15 6.15 8.53 12.71; Si16 9.17 8.80 12.77; C30 4.73 9.62 12.18; C31 7.57 9.62 12.18; Si46 4.64 9.76 10.29; Si47 7.66 9.75 10.29; C223 5.35 10.81 13.02; C224 6.95 10.81 13.02; H225 4.99 11.78 12.68; H226 5.02 10.71 14.06; H227 7.31 11.78 12.68; H228 7.28 10.71 14.06"}, "notes_on_the_results": {"doubts": ["The total spin changes between the path's start and the saddle. The crossing between the spin states wasn't calculated, and may lie higher or slow the step.", "The single point of the saddle has a force of 0.12 eV/Å, where the run that made its structure had 0.02.", "The program warned of the electronic state or energy of the saddle (changed order)."]}, "run_times": ["relaxations with the learned potential PET-MAD and D3(BJ) (222 atoms): 36 s on 8 vCPUs (Intel Xeon).", "r²SCAN+rVV10 relaxation in our DFT code, with the learned potential PET-MAD choosing the steps, 6 runs (222 to 228 atoms): 77 to 353 s each on 16 vCPUs (AMD EPYC).", "r²SCAN+rVV10 single point in our DFT code, with a search for lower electronic states, 9 runs (222 to 228 atoms): 205 to 488 s each on 16 vCPUs (AMD EPYC).", "search for the step's paths with the learned potential PET-MAD and D3(BJ) (228 atoms): 912 s on 16 vCPUs (Intel Xeon).", "r²SCAN+rVV10 relaxation of a molecule in our DFT code, with the learned potential PET-MAD choosing the steps (6 atoms): 15 s on 8 vCPUs (AMD EPYC).", "r²SCAN+rVV10 single point of a molecule in our DFT code, with a search for lower electronic states (6 atoms): 28 s on 8 vCPUs (AMD EPYC).", "r²SCAN+rVV10 search for saddles and their ends in our DFT code, with the learned potential PET-MAD choosing the steps (228 atoms): 4,419 s on 16 vCPUs (AMD EPYC).", "rev-vdW-DF2 single point of a molecule in our DFT code, with a search for lower electronic states (6 atoms): 9 s on 8 vCPUs (AMD EPYC).", "RPBE single point of a molecule in our DFT code, with a search for lower electronic states (6 atoms): 5 s on 8 vCPUs (AMD EPYC).", "HSE06-D3(BJ) single point of a molecule in our DFT code, with a search for lower electronic states (6 atoms): 13 s on 8 vCPUs (AMD EPYC).", "ωB97M-V single point of a molecule in our DFT code, with a search for lower electronic states (6 atoms): 30 s on 8 vCPUs (AMD EPYC).", "rev-vdW-DF2 single point in our DFT code, with a search for lower electronic states (222 atoms): 195 s on 16 vCPUs (AMD EPYC).", "RPBE single point in our DFT code, with a search for lower electronic states (222 atoms): 178 s on 16 vCPUs (AMD EPYC).", "HSE06-D3(BJ) single point in our DFT code, with a search for lower electronic states (222 atoms): 53 s on one H200.", "ωB97M-V single point in our DFT code, with a search for lower electronic states (222 atoms): 100 s on one H200.", "rev-vdW-DF2 single points on 3 structures in our DFT code, with a search for lower electronic states (228 atoms): 582 s on 16 vCPUs (AMD EPYC).", "RPBE single points on 3 structures in our DFT code, with a search for lower electronic states (228 atoms): 518 s on 16 vCPUs (AMD EPYC).", "HSE06-D3(BJ) single points on 3 structures in our DFT code, with a search for lower electronic states (228 atoms): 86 s on one H200.", "ωB97M-V single points on 3 structures in our DFT code, with a search for lower electronic states (228 atoms): 277 s on one H200.", "r²SCAN+rVV10 force constants by finite differences in our DFT code, 4 runs (222 to 228 atoms): 1,805 to 3,354 s each on 16 vCPUs (AMD EPYC).", "r²SCAN+rVV10 force constants by finite differences in our DFT code (6 atoms): 66 s on 8 vCPUs (AMD EPYC)."]}